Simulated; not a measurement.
{"material": "amorphous Ti₆₂Bi₃₈ oxide", "nominal_atomic_percent": {"Bi": 13.52, "O": 64.41, "Ti": 22.06}, "how_its_cells_were_made": "The learned potential PET-MAD-S 1.6 cooled 6 melts of about 103 atoms (starting temperature 3200 to 3900 K) at 71 to 87 K/ps, with its pressure corrected to DFT's, to 45% of their starting temperature, and then to 300 K in a few ps. VASP, in r²SCAN+rVV10 without spin, then relaxed each glass's atoms and volume at 0 K. Springs kept the hot anions from pairing. So fast a quench leaves more disorder than a real glass has, and the composition may really crystallise or unmix.", "cell": "Number 5 of 6. One cell's values scatter about the glass's.", "atoms_in_the_cell": {"Bi": 14, "O": 67, "Ti": 23}, "structure": {"method": "A learned potential's quench, last relaxed in r²SCAN+rVV10 by our DFT code.", "cubic_cell_side_angstrom": 11.24, "positions_angstrom": {"Bi": [[3.88, 9.52, 4.38], [2.97, 2.56, 9.37], [4.1, 5.16, 4.92], [0.93, 7.27, 4.94], [8.92, 5.1, 5.42], [0.46, 3.73, 3.45], [6.73, 10.51, 2.78], [9.25, 7.43, 8.24], [0.43, 4.51, 10.87], [6.33, 9.89, 6.8], [9.49, 0.68, 9.41], [8.44, 2.6, 1.65], [8.81, 1.51, 5.09], [8.53, 8.9, 11.23]], "O": [[1.74, 2.85, 7.58], [10.24, 8.64, 3.61], [5.82, 2.3, 9.65], [3.94, 6.57, 8.61], [8.44, 4.05, 10.18], [1.14, 10.27, 5.73], [4.39, 7.77, 10.84], [3.97, 10.63, 2.16], [9.87, 3.22, 6.65], [10.82, 0.4, 7.5], [10.73, 0.32, 0.97], [6.16, 6.25, 1.88], [11.02, 9.56, 9.28], [5.05, 4.93, 10.45], [3.99, 2.74, 0.94], [2.97, 8.17, 1.88], [2.06, 9.04, 8.14], [2.26, 0.49, 0.74], [5.23, 8.2, 3.19], [5.8, 0.52, 7.49], [10.97, 8.74, 0.93], [10.43, 0.08, 3.85], [10.71, 8.56, 6.69], [4.83, 4.16, 3.2], [6.89, 10.36, 9.79], [0.21, 6.39, 2.39], [4.47, 8.4, 6.14], [8.1, 1.29, 11.05], [2.57, 6.17, 3.68], [2.3, 0.4, 8.59], [10.72, 3.1, 1.3], [6.6, 3.66, 0.83], [0.68, 1.82, 5.5], [7.78, 1.12, 3.2], [4.35, 2.74, 6.86], [4.35, 0.17, 10.47], [3.84, 5.87, 1.16], [1.25, 2.47, 10.68], [6.31, 6.03, 4.8], [1.77, 6.79, 11.13], [8.7, 6.25, 3.43], [7.02, 7.63, 9.4], [9.48, 3.26, 3.88], [4.54, 9.32, 8.66], [1.24, 10.21, 2.85], [2.26, 6.78, 6.49], [6.35, 8.8, 0.67], [2.95, 0.74, 4.88], [2.37, 4.65, 9.79], [6.92, 4.02, 8.18], [10.74, 6.99, 9.83], [8.41, 10.3, 5.99], [8.52, 7.37, 6.07], [5.62, 10.57, 4.87], [2.13, 9.49, 10.82], [11.0, 5.57, 5.2], [5.96, 0.76, 1.06], [8.72, 10.01, 1.82], [10.45, 2.62, 9.05], [1.67, 4.53, 1.45], [8.12, 1.78, 8.19], [6.99, 2.53, 5.76], [9.34, 5.39, 7.82], [1.19, 1.74, 2.87], [8.78, 7.09, 0.96], [2.58, 3.59, 4.83], [7.63, 8.7, 3.96]], "Ti": [[9.87, 7.22, 2.38], [6.55, 3.95, 10.09], [0.45, 9.91, 7.48], [6.39, 0.73, 10.5], [3.08, 10.31, 9.41], [2.39, 9.87, 1.47], [3.51, 6.05, 10.29], [6.2, 2.27, 7.32], [10.5, 10.29, 2.39], [2.8, 2.26, 5.97], [3.35, 7.84, 7.47], [6.86, 6.98, 3.49], [2.06, 6.29, 1.82], [4.94, 7.56, 1.43], [0.72, 1.61, 1.08], [1.15, 0.34, 4.45], [4.96, 4.29, 1.45], [4.06, 0.93, 0.97], [0.01, 2.22, 7.29], [5.79, 8.71, 9.99], [9.05, 8.84, 5.18], [8.8, 3.68, 8.42], [0.51, 8.3, 10.55]]}}, "density": {"method": "The volume that VASP's r²SCAN+rVV10 gave after the learned potential's quench.", "known_error": "It was 4% from the measured density (root mean square) in 45 oxide glasses and dense films.", "g_per_cm3": 5.96}, "thermal_conductivity": {"method": "Calculated by the harmonic theory of Allen and Feldman, in r²SCAN+rVV10 without spin, by our plane-wave PAW DFT code. That relaxed the cell's atoms again at its volume, to 0.003 eV/Å, and found its force constants by perturbation theory, at 500 eV and Γ. They were interpolated to 4×4×4 wavevectors, with the long-ranged forces of the Born charges. A mode's diffusivity sums its couplings to the others by the heat flux, and we gave that sum's delta function a Gaussian's standard deviation of 1 meV, which is four spacings of the lower half of the modes. The modes have Bose–Einstein statistics, and the structure is frozen at every temperature. Anharmonicity, the long free paths of sound waves, any electrons' heat and a film's interfaces are left out.", "known_error": "It usually reads low, and it failed its check on films. For about 55 bulk oxide glasses at room temperature, it gave a median 0.8 of the measured value, and 0.65 to 1.1 for eight in ten. About a quarter of those were measured as diffusivities, which we multiplied by our own heat capacities. For 19 oxide and nitride films the median was 0.8 too, but that range was 0.5 to 1.6, and it predicted the changes between one laboratory's films no better than assuming none. In–Zn and In–Ga–Zn oxides read 0.45 to 0.75, and no oxide of Hf or Zr could be checked. Other temperatures are nearly unchecked, and the cold values can be much lower still, as Si₃N₄'s was at 100 K.", "at_300_k_w_per_m_k": 0.756, "along_x_y_and_z_at_300_k_w_per_m_k": [0.812, 0.715, 0.74], "by_temperature_w_per_m_k": {"100 K": 0.342, "150 K": 0.497, "200 K": 0.612, "250 K": 0.696, "300 K": 0.756, "400 K": 0.831, "500 K": 0.873, "600 K": 0.899}}, "dielectric_response": {"method": "Perturbation theory in r²SCAN+rVV10 by our DFT code, on a shifted 2×2×2 mesh, with the ions' part from the harmonic modes at Γ. One soft mode can dominate that part in a cell.", "known_error": "These weren't themselves checked against measurements. In 356 oxide cells both constants were a median 2% above those of a method in VASP, whose static constant erred by about 25% against measured oxides. That one was 1.6 to 1.8 times too high for five of nine films with much La or Zr, and only 0.4 to 0.6 of the four highest measured constants, those of Nb₂O₅, SrTa₂O₆, LaLuO₃ and a bismuth borate.", "electronic_dielectric_constant": 5.33, "static_dielectric_constant": 33.6, "mean_born_charges_e": {"Bi": 4.49, "O": -2.67, "Ti": 5.04}}, "run_times": ["r²SCAN+rVV10 relaxation, perturbation theory with a field and Allen–Feldman sums in our DFT code (104 atoms): 781 s on 16 vCPUs (AMD EPYC)."]}